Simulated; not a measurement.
{"formula": "LaSn2Sb", "space_group": "P4/mmm", "property": "Mössbauer parameters", "of": {"nucleus": "121Sb"}, "method": {"name": "r²SCAN+rVV10", "program": "dft", "known_error": "In our tests its isomer shifts missed 16 measured ones by 0.5 mm/s on average, and its quadrupole couplings missed 83 measured ones of various elements, three of them Sb's, by 10% in the median."}, "notes": ["The parameters are for atoms at rest. Velocities are for the γ ray of 37.13 keV. The coupling is eQVzz, for the ground level's tabulated quadrupole moment Q of −543 mb (Stone, IAEA, INDC(NDS)-0833, 2021).", "The isomer shift is against InSb, from the density at the nucleus by a straight line that is fitted to the measured shifts of 16 sites. In our tests that line put InSb itself at +0.47 mm/s, and not at zero. How well it ranks similar crystals hasn't been tested.", "Spin–orbit coupling is left out, which can move the gradients at and beside Sn and Sb. In our tests it moved some heavy elements' by next to nothing, and Bi's in Bi₂Se₃ by over half."], "values": {"sites": {"Sb": {"isomer_shift_mm_per_s": -1.56, "quadrupole_coupling_mm_per_s": -13.37, "Vzz_1e21_V_per_m2": 30.5, "asymmetry": 0, "Vzz_axis": "along c"}}}, "structure": {"cell": {"a": 4.676, "c": 5.035}, "sites": [["La", "1a", 0, 0, 0], ["Sn", "2e", 0, 0.5, 0.5], ["Sb", "1c", 0.5, 0.5, 0]], "relaxed_in": "r²SCAN+rVV10", "starting_structure": "a calculated one from the Alexandria database"}, "ground_state": {"method": "r²SCAN+rVV10", "program": "dft", "energy_above_hull_meV_per_atom": 118, "magnetic_order": "none"}, "notes_on_the_results": {"notes": ["By Löwdin's projections, Sb's valence shell holds 1.65 s and 3.30 p electrons, of which the p orbital along the axis of Vzz holds 0.95 electrons, and the two across it 1.18 each on average. These counts move charge from anions to cations, so they compare only between sites with like neighbours, and to about 0.03 electron. In our tests such counts followed large changes of a gradient, but not always those of about 10%. In a few test crystals an s electron was worth about −19 mm/s of shift, and a p electron +1."]}, "run_times": {"this_property": ["r²SCAN+rVV10 single point with electric field gradients, 2 runs (4 atoms): 8 s (3,600 k-points) and 18 s (9,248 k-points) on 16 vCPUs (AMD EPYC).", "r²SCAN+rVV10 single point (4 atoms, 1,764 k-points): 21 s on 4 vCPUs (AMD EPYC).", "Together these used 8.3 vCPU-minutes."]}}